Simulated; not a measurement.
{"formula": "Ba2NbWO6", "space_group": "Fm-3m", "property": "vacancy", "of": {"defect": "Nb vacancy", "charge": 0}, "method": {"name": "r²SCAN+U (U = 3 eV on W) supercell, relaxed in a fixed cell", "program": "dft", "known_error": ""}, "notes": ["It is in an antiferromagnetic supercell of 80 atoms that repeats every 11.6 Å.", "In the compound the chemical potential of Nb is at most its element's, and wherever it is lower, the vacancy costs less by as much.", "Only the neutral defect was calculated, though in a crystal with a gap a charged one may cost less.", "The values leave out spin–orbit coupling.", "The remaining notes are on the crystal's structure and ground state.", "The gap in r²SCAN+U may be too narrow, but a U on Mo or W can also open a gap in a crystal that is really a metal.", "The magnetic orders were compared without spin–orbit coupling, which is strong on W, and can change which is lowest.", "r²SCAN+U can choose the wrong magnetic order, or give one to a crystal that really has none."], "caution": "Some of these results are doubtful; see the notes after them.", "values": {"formation_energy_with_its_atom_put_in_its_element_eV": 4.97, "element_as": "bcc Nb (space group Im-3m)", "change_of_net_moment_muB": 1.0}, "structure": {"cell": {"a": 8.22}, "sites": [["Ba", "8c", 0.25, 0.25, 0.25], ["Nb", "4a", 0, 0, 0], ["W", "4b", 0.5, 0.5, 0.5], ["O", "24e", 0.2435, 0, 0]], "relaxed_in": "r²SCAN+U (U = 3 eV on W)", "starting_structure": "a calculated one from the Alexandria database"}, "ground_state": {"method": "r²SCAN+U", "program": "dft", "energy_above_hull_meV_per_atom": 30, "magnetic_order": "antiferromagnetic"}, "notes_on_the_results": {"notes": ["Those differ slightly, which adds to the error of any difference between the runs, and can by itself fail a check.", "Relaxing moves the nearest atoms: 6 O by 0.26 Å outwards on average.", "The crystal's gap in r²SCAN+U is 0.79 eV, and the vacancy leaves no level deep in it, and no free electrons or holes.", "If Nb's charge in the crystal is +5, as was assumed, its vacancy leaves five holes. A U can hold them on single atoms, so relaxations were started with them on chosen atoms, and with none chosen. In the lowest, they go mainly to 5 W at 4.1 Å from the empty site. The moment within those atoms' spheres is 0.7 μB, against 1.3 in the crystal. Of the four starts, one ended in that state. The start on 5 W at 4.1 Å ended with them on 5 W at 4.1 Å, 0.06 eV higher. The start on 3 W at 4.1 Å and 2 W at 7.1 Å ended with them on 5 W at 4.1 Å, 0.15 eV higher. The start with none chosen ended with them partly on 6 W at 4.1 Å, 0.20 eV higher. No start put a lone hole on a single anion. Other placements may be lower.", "A learned potential (PET-OMat) gave DFT its first guess, and found no other low minimum by pushing the atoms around this vacancy. Five further starting structures for DFT had a new bond or two between the vacancy's anions, or one anion moved into the empty site. One of the first kind gave the lowest form, though those anions moved apart again. Also relaxed: the same site from its first guess, 0.07 eV higher (its largest move is O's 0.27 Å); the same site from a starting structure with an anion in the empty site, 0.09 eV higher (its largest move is O's 0.28 Å); the same site from a starting structure with bonded anions, 0.15 eV higher (its largest move is O's 0.27 Å); the same site from a starting structure with an anion in the empty site, 0.19 eV higher.", "The remaining notes are on the crystal's structure and ground state.", "The lowest calculated mixture of competing phases rests on the fitted energy of W, with which that metal's compounds are usually off by 0.1 eV for each of its atoms, and seldom by over 0.3. Alloys and other metal-rich compounds of W are left out in r²SCAN+U, and one of them might lower the mixture."]}, "run_times": {"this_property": ["The learned potential PET-OMat, relaxations of a supercell with a vacancy (79 atoms, 1 defect position): 58 s on 16 vCPUs (AMD EPYC).", "r²SCAN+U relaxation in a fixed cell, with its SCF unconverged (79 atoms, 2×2×2 k-mesh, spin-polarised, 1 step): 11 min on 16 vCPUs (AMD EPYC).", "r²SCAN+U relaxation in a fixed cell (79 atoms, 2×2×2 k-mesh, spin-polarised, 8 steps): 65 min on 16 vCPUs (AMD EPYC).", "r²SCAN+U relaxation in a fixed cell, 22 runs (2×2×2 k-mesh, spin-polarised): from 72 s (79 atoms, 18 steps) to 8.1 min (79 atoms, 22 steps) on 16 vCPUs, summing to 82 min.", "r²SCAN+U single point (20 atoms, 32 k-points, spin-polarised): 13 s on 4 vCPUs (Intel Xeon).", "r²SCAN+U single point, 4 runs (spin-polarised): from 14 s (20 atoms, 300 k-points) to 7.2 min (79 atoms, 75 k-points) on 16 vCPUs, summing to 15 min.", "Together these used 46 vCPU-hours.", "Its runs, timed or not, include those on the perfect crystal, but not any shared ones behind its element's energy."]}}